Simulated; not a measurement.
{"film": "amorphous ZnSnO₃", "guest": "Sc", "method": "Plane-wave PAW DFT in our DFT code, at Γ, in fixed periodic cells with one added atom of the guest. Many starts were proposed by a learned potential, and r²SCAN found every structure here, with a cutoff of 330 eV, coarse grids and a held total spin. Energies are single points at those structures, with a free spin and the program's search for lower electronic states, in r²SCAN, r²SCAN+rVV10 and PBEsol at 570 eV, and in HSE06 and DD-PBE0 at 510 eV. (The cutoffs are smooth, and the program's warnings quote their upper ends, 10% higher.) Another method may prefer another site, spin or path than r²SCAN's. DD-PBE0 is PBE0 with 1/ε∞ of exact exchange, here 0.24. A full shell with a wide gap was tested for a magnetic state only in r²SCAN. There is no spin–orbit coupling, and no thermal or zero-point term. A cell's highest filled and lowest empty Kohn–Sham levels are given where they lie at the guest, shifted for its images, which can put them outside the gap.", "cells": "The film is modelled by 6 periodic cells, with no surface, which were chosen from 8 for a low energy and a wide gap. First the learned potential PET-MAD-S 1.6 quenched them from the melt at a median rate of about 60 K/ps, with springs to keep hot anions from pairing. r²SCAN, in an earlier build of our DFT code, then aged each by keeping whichever of over 100 local disturbances lowered it, and r²SCAN+rVV10 relaxed it to zero stress. This record uses 2 of them.", "check_against_measurements": "We found no measured energy of solution or charge level to check these against. Ten ions' bonds in silica, two silicate glasses and As₂Se₃ were a mean of 3.7% from those in X-ray absorption, and mostly too long, which missed our mark of 3%. The measured ions have compensating charges nearby, which these lack, and six are in a glass of another composition.", "known_errors": "Cells scatter by a median 0.14 eV, and in 10 trials another seed's first search moved the stablest energy by a mean of 0.15 eV (each about 6% of a typical one), and at worst by 0.65 eV. In cells four times as large, 9 energies at charge +1 moved by a mean of 0.02 eV (about 1%), 16 at +2 by 0.10 eV (2%), and 10 at higher charges by 0.25 eV (5%), and at worst by 0.53 eV. About a tenth of charged sites have a potential that is centred away from the guest, and can be further off. VASP's r²SCAN, at the same structures, differed from 21 energies of solution by a mean of 0.04 eV (1.5%). A search twice as hard found a site over 0.1 eV lower for 16 of 81 charges, and ended that much higher for 3. Real films have rarer and deeper sites, and other defects, than a few small cells do, and their density may differ.", "film_alone": {"atoms_in_a_cell": {"O": 63, "Sn": 21, "Zn": 21}, "density_g_per_cm3": 6.42, "r²SCAN_permittivity_at_Γ_as_a_median_of_three_cells": {"static": 15.03, "optical": 4.12}, "gap_at_Γ_eV": {"r²SCAN": 1.27, "r²SCAN+rVV10": 1.23, "PBEsol": 0.72, "HSE06": 2.41, "DD-PBE0": 3.04}}, "definitions": "An energy of solution is that of moving one atom from its own crystal (hcp Sc, relaxed in each semilocal method on a dense mesh), or from the vacuum, to the lowest site found in a cell. Any electrons go to or from the middle of that method's gap. A real contact sets another Fermi level, and each eV higher adds the charge × 1 eV, so a negative energy needn't mean that the metal dissolves. A charge is the whole cell's, and needn't be the guest's oxidation state. Its images are corrected by Kumagai and Oba's scheme. Charges from 0 to +3 were tried. A learned potential relaxed over 100 starts in a cell, in its voids and its bonds, and at each charge r²SCAN relaxed the lowest few and some others. In cell 1 r²SCAN also started from low sites found there for Tl, Ga and In. In cell 2 r²SCAN also started from low sites found there for Bi, Co and Ir. The guest replaces no atom, so a slow reaction with the film could end lower. A charge has values only if r²SCAN leaves no loose electron, hole or spin in the film in at least half of the cells, though the film's own bonds may take up or give a pair of electrons. A level under 0 or over the gap lies in a band. Two of the film's atoms count as bonded up to 0.33 Å over their covalent radii's sum, unless both are Si, Ge, B or P and they share two or more N, O or C neighbours. A bond is listed as broken or made only if their distance also changes by over 0.5 Å, and a metal's contacts with metals, Si or Ge aren't listed.", "stablest_charge_at_mid-gap": {"r²SCAN": "+3", "r²SCAN+rVV10": "+3", "PBEsol": "+3", "HSE06": "+3", "DD-PBE0": "+3"}, "its_mean_energy_of_solution_eV": {"from_its_crystal": {"r²SCAN": -8.61, "r²SCAN+rVV10": -8.87, "PBEsol": -8.73}, "from_the_free_atom": {"r²SCAN": -12.62, "r²SCAN+rVV10": -13.07, "PBEsol": -13.26, "HSE06": -13.0, "DD-PBE0": -13.07}}, "references'_moments_μB": {"the_free_atom": 1.0, "an_atom_of_its_crystal": {"r²SCAN": 0.7, "r²SCAN+rVV10": 0.7, "PBEsol": 0.0}}, "methods_agree_on": {"the_sign_from_its_crystal": true, "the_sign_from_the_free_atom": true}, "by_charge": {"+3": {"mean_from_its_crystal_eV": {"r²SCAN": -8.61, "r²SCAN+rVV10": -8.87, "PBEsol": -8.73}, "mean_from_the_free_atom_eV": {"r²SCAN": -12.62, "r²SCAN+rVV10": -13.07, "PBEsol": -13.26, "HSE06": -13.0, "DD-PBE0": -13.07}, "r²SCAN_lowest_sites": {"cell 1": {"from_its_crystal_eV": -8.1, "the_same_in_VASP_6.6.1_eV": -8.15, "charge_correction_in_that_eV": 1.15, "film's_bonds_changed": {"broken": {"Zn–O": 3}, "made": {"Zn–O": 4}}, "neighbours_Å": "O 1.99, O 2.10, O 2.14, O 2.16, O 2.17, O 2.25", "guest's_Bader_charge_e": 2.12, "cell's_moment_μB": 0, "atoms_within_3.6_Å_of_the_guest_xyz": "O 1.59 -1.11 0.46; O 1.21 1.70 0.23; O -1.11 -1.33 1.27; O 0.26 0.14 -2.14; O -1.97 -0.21 -0.88; O -0.98 1.47 1.39; Zn -1.72 2.58 0.04; Sn -2.40 -2.01 -0.18; O -1.05 2.38 -1.84; Zn -2.08 0.18 2.44; Sn 0.69 2.31 2.15; Sn -1.81 0.47 -2.74; Zn -0.14 -2.74 2.17; O -0.98 -3.28 -0.74; Sn 2.81 -0.69 2.02; O 1.64 0.62 3.08; Zn 2.08 -2.92 -0.14"}, "cell 2": {"from_its_crystal_eV": -9.12, "charge_correction_in_that_eV": 0.7, "film's_bonds_changed": {"broken": {"Zn–O": 13, "Sn–O": 9}, "made": {"Zn–O": 18, "Sn–O": 11}}, "neighbours_Å": "O 1.95, O 2.00, O 2.14, O 2.21, O 2.22", "guest's_Bader_charge_e": 2.13, "cell's_moment_μB": 0, "atoms_within_3.6_Å_of_the_guest_xyz": "O -1.10 -1.61 0.13; O 0.74 -0.49 -1.79; O 1.08 1.65 0.82; O -1.87 0.94 -0.71; O 1.93 -0.88 0.67; Zn 2.46 0.45 -1.68; Zn -2.67 -0.94 -1.15; O -1.57 1.08 2.42; Zn 0.29 2.03 2.64; Zn -2.99 1.14 0.99; Sn 2.93 0.62 1.52; Sn 0.36 -2.28 -2.60; Zn 0.71 3.43 0.07; O -0.22 -1.46 3.25; Zn 2.29 -2.73 0.37"}}}}, "charges_with_no_value": {"0": "In r²SCAN an electron lies in the film, away from the guest, in most or all of the cells.", "+1": "In r²SCAN an electron lies in the film, away from the guest, in most or all of the cells.", "+2": "In r²SCAN an electron lies in the film, away from the guest, in most or all of the cells."}, "run_times": ["relaxations with a learned potential, and not DFT, 16 runs (106 atoms): 5 to 20 s each on one shared H100.", "relaxations at each charge, in r²SCAN at the searches' cutoff, in our DFT code, 2 runs (106 atoms): 50 to 102 s each on one H100.", "relaxations at each charge, in r²SCAN at the searches' cutoff, in our DFT code, 4 runs (106 atoms): 1 to 268 s each on 4 vCPUs (AMD EPYC 9755).", "relaxations of the film with the guest taken out, in r²SCAN at the searches' cutoff, in our DFT code, 4 runs (105 atoms): 150 to 512 s each on 4 vCPUs (AMD EPYC 9755).", "single points in r²SCAN, with the search for lower states, in our DFT code, 4 runs (105 atoms): 62 to 125 s each on 8 vCPUs (AMD EPYC 9755).", "single points in r²SCAN, then r²SCAN+rVV10, then PBEsol, with the search for lower states, in our DFT code, 4 runs (105 to 106 atoms): 123 to 211 s each on 8 vCPUs (AMD EPYC, AMD EPYC 9755).", "single points in HSE06, then DD-PBE0, with the search for lower states, in our DFT code, 2 runs (105 atoms): 32 to 37 s each on one H200.", "single points in HSE06, then DD-PBE0, with the search for lower states, in our DFT code, 2 runs (106 atoms): 28 s each on one H100.", "the free atom in r²SCAN, in our DFT code (1 atoms): 70 s on 8 vCPUs (AMD EPYC).", "the free atom in r²SCAN+rVV10, in our DFT code (1 atoms): 98 s on 8 vCPUs (AMD EPYC).", "the free atom in PBEsol, in our DFT code (1 atoms): 54 s on 8 vCPUs (AMD EPYC).", "the free atom in HSE06, in our DFT code (1 atoms): 101 s on 8 vCPUs (AMD EPYC).", "the free atom in DD-PBE0, in our DFT code (1 atoms): 126 s on 8 vCPUs (AMD EPYC).", "the guest's own crystal, relaxed in r²SCAN, in our DFT code (2 atoms): 36 s on 8 vCPUs (AMD EPYC).", "the guest's own crystal, relaxed in r²SCAN+rVV10, in our DFT code (2 atoms): 35 s on 8 vCPUs (AMD EPYC).", "the guest's own crystal, relaxed in PBEsol, in our DFT code (2 atoms): 18 s on 8 vCPUs (AMD EPYC)."]}